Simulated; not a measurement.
{"formula": "FeNi2Pd8", "space_group": "C2/m", "property": "plasma frequency and Fermi velocity", "method": {"name": "r²SCAN", "program": "The DFT code and BoltzTraP2 26.3.1", "known_error": "In our tests on 28 metals, its plasma frequencies missed the measured ones by 13% in the median and were mostly too high, most of all in the magnets Fe and FeSn, at 1.7 and 2.6 times the measured."}, "notes": ["BoltzTraP2 interpolated the bands from 8854 irreducible k-points. The sums over the Fermi surface are at 300 K, without spin–orbit coupling. The plasma frequency is Drude's, unscreened. All electrons are taken to have one mean free path λ, which isn't calculated. Correlations that make electrons heavier are left out.", "These are the figures of the magnetic order that is given, and can change much with that order.", "The remaining notes are on the crystal's structure and ground state.", "r²SCAN puts the magnetic metals Cr, Fe and Co too low in energy beside many of their compounds, so one that has been made can seem unstable, most of all where that element is among its competing phases.", "r²SCAN can give a metal moments that are too large, or that the real one lacks, and can choose the wrong order."], "values": {"plasma_frequency_eV": 4.4, "rms_fermi_velocity_1e5_m_per_s": 3.77, "resistivity_times_mean_free_path_1e-16_ohm_m2": 13.9, "lowest_plasma_frequency_eV": 4.03, "highest_plasma_frequency_eV": 4.9, "resistivity_times_mean_free_path_along_best_axis_1e-16_ohm_m2": 12.8, "resistivity_times_mean_free_path_along_worst_axis_1e-16_ohm_m2": 16.3, "spin_polarisation_of_current_percent": 58}, "structure": {"cell": {"a": 13.649, "b": 3.893, "c": 6.075, "beta": 106.06}, "sites": [["Fe", "2a", 0, 0, 0], ["Ni", "4i", 0.2756, 0, 0.3626], ["Pd", "4i", 0.098, 0, 0.4547], ["Pd", "4i", 0.1804, 0, 0.917], ["Pd", "4i", 0.3598, 0, 0.8075], ["Pd", "4i", 0.4538, 0, 0.2689]], "relaxed_in": "r²SCAN", "starting_structure": "a calculated one from the Alexandria database"}, "ground_state": {"method": "r²SCAN", "program": "dft", "energy_above_hull_meV_per_atom": 33, "magnetic_order": "ferromagnetic"}, "notes_on_the_results": {"notes": ["The plasma frequency is 4.90 eV at 27° from the normal to the ab plane, 4.22 along b and 4.03 at 7° from [10−1], with a root mean square of 4.40.", "The resistivity times λ is 12.8 × 10⁻¹⁶ Ω m² at 16° from the normal to the ab plane, 13.1 along b and 16.3 at 16° from a, with a harmonic mean of 13.9.", "The mean plasma frequency is 3.91 eV for the majority spin and 2.02 eV for the minority spin, which add in squares. In these sums the two spins have 0.10 and 0.64 states per eV and atom, with root-mean-square velocities of 9.12 and 1.86 × 10⁵ m/s. With one relaxation time, the current's spin polarisation is 58%, in favour of the majority spin."]}, "run_times": {"this_property": ["r²SCAN single point with band energies, 44 runs (11 atoms, 600 k-points, spin-polarised): from 31 s (bands at 354 k-points) to 2.5 min (bands at 320 k-points) on 16 vCPUs, summing to 50 min.", "BoltzTraP2, band interpolation and Boltzmann transport, 4 runs (11 atoms, 16 bands): from 24 s (1,074 irreducible k-points) to 72 s (2,974 irreducible k-points) on 4 vCPUs, summing to 2.5 min.", "BoltzTraP2, band interpolation and Boltzmann transport (11 atoms, 16 bands, 8,854 irreducible k-points): 4.0 min on 32 vCPUs (AMD EPYC).", "Together these used 16 vCPU-hours."]}}